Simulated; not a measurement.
{"formula": "NaSbS2", "space_group": "C2/c", "property": "relaxed structure and ground state", "method": {"name": "rev-vdW-DF2", "program": "VASP 6.6.1", "in_general": "The crystal is relaxed with density functional theory in VASP, a plane-wave PAW code, using rev-vdW-DF2, a nonlocal van der Waals functional, with spin. DFT starts from a learned potential's guess (PET-MAD or PET-OMat) where that lies near the starting structure, and from the starting structure too where the guess goes far. A few collinear magnetic orders are tried wherever a moment survives, and the relaxation keeps the starting symmetry unless such an order lowers it. All this is at 0 K, for perfectly ordered crystals, without zero-point energy, spin–orbit coupling or a Hubbard U. VASP gives the energies, forces and stresses, and our own optimiser moves the atoms and the cell, with the stress corrected for the finite cutoff.", "caveats": ["It was published in P-1, but has C2/c within 0.1 Å."]}, "values": {"volume_Å3_per_atom": 23.78, "density_g_per_cm3": 3.65, "formation_energy_eV_per_atom": -0.74, "band_gap_eV": 0.67, "least_direct_gap_eV": 0.8, "magnetic_order": "none"}, "structure": {"cell": {"a": 8.15, "b": 8.206, "c": 6.875, "beta": 124.14}, "sites": [["Na", "4e", 0, 0.133, 0.25], ["Sb", "4e", 0, 0.6036, 0.25], ["S", "8f", 0.226, 0.4051, 0.2397]], "relaxed_in": "rev-vdW-DF2", "starting_structure": "a measured one from the Crystallography Open Database", "before_relaxation": {"space_group": "P-1", "cell": {"a": 5.825, "b": 5.828, "c": 6.833, "alpha": 113.46, "beta": 113.48, "gamma": 90.07}, "sites": [["Na", "2i", 0.1338, 0.3684, 0.2495], ["Sb", "2i", 0.3972, 0.1027, 0.75], ["S", "2i", 0.1907, 0.8681, 0.2594], ["S", "2i", 0.3681, 0.6909, 0.7601]]}}, "measured": ["Measured at an unlisted temperature, in space group P-1: a = 5.825 Å, b = 5.828 Å, c = 6.833 Å, α = 113.46°, β = 113.48° and γ = 90.07° (Zhurnal Strukturnoi Khimii 20, 148, 1979; COD 1530128). The relaxed volume is 0.7% smaller. The relaxed crystal is more symmetric than the measured one: its cell's shape differs by strains of up to 1.1%, and its atoms are displaced by up to 0.07 Å."], "notes_on_the_results": {"notes": ["Relaxed NaSbS₂: space group C2/c, 8 atoms in the primitive cell, 23.78 Å³ per atom, 3.65 g/cm³", "The crystal began in space group P-1 with 8 atoms in the primitive cell, and ended within 0.03 Å of this higher symmetry.", "Neighbours: Na has 6 S (2 at 2.88, 2 at 2.92 and 2 at 2.93 Å) [NaS₆ octahedron, angles 80 to 99°]. Sb has 6 S (2 at 2.49, 2 at 2.79 and 2 at 3.31 Å). S has 3 Sb (1 at 2.49, 1 at 2.79 and 1 at 3.31 Å) and 3 Na (1 at 2.88, 1 at 2.92 and 1 at 2.93 Å). The shortest Sb–Sb distance is 3.84 Å and Na–Sb 3.86 Å.", "Formation energy: −0.740 eV per atom, from bcc Na (space group Im-3m), rhombohedral Sb (space group R-3m) and orthorhombic S₈ (space group Fddd).", "Magnetism: no moments survive from a start with parallel spins.", "Band gap (rev-vdW-DF2): 0.67 eV, indirect, from the zone-boundary point k = (0, 1, 0) to a point near k = (0.96, 0, −0.55). The least direct gap is 0.80 eV, at the zone-boundary point k = (0, 1, 0). Here k is in the reciprocal axes of the conventional cell."]}, "run_times": {"this_calculation": ["VASP, rev-vdW-DF2 single point (8 atoms, 3×3×3 k-mesh, spin-polarised, light settings): 44 s on 16 vCPUs (AMD EPYC).", "The learned potential PET-OMat, finite-difference Hessian to precondition DFT's relaxation, 2 runs (8 atoms): 11 to 13 s each on 4 vCPUs (AMD EPYC).", "VASP, rev-vdW-DF2 relaxation, 2 runs (8 atoms, 6 steps): 2.5 min (3×3×3 k-mesh) and 9.9 min (150 k-points) on 16 vCPUs.", "VASP, rev-vdW-DF2 single point with band energies (8 atoms, 150 k-points, bands at 503 k-points): 5.5 min on 16 vCPUs (AMD EPYC).", "Together these used 5.0 vCPU-hours."]}}